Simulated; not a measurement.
{"material": "Pt(111) on Ti-ended Ti₂AlN(0001) (211 MAX structure)", "family": "metal films on ceramics with which they would react", "design": {"metal": "Pt(111)", "substrate": "Ti2AlN(0001):Ti"}, "interface": "Pt(111) on Ti-ended Ti₂AlN(0001) (211 MAX structure)", "metal_structure": "fcc", "model": "A clean film on a clean face, at 0 K. It is strained to a common cell with at least six of its atoms to a layer, and never to a smaller one or a multiple of that, even where the two lattices match, so it usually meets the face at many different sites. The work of adhesion is the work to part them, or twice the metal's surface energy if that is less. The contact angle follows from it by the Young–Dupré equation.", "method": "r²SCAN+rVV10 with PAW at 450 eV, in the DFT code. The learned potential PET-MAD searched for the face's reconstruction and the film's placing, and DFT relaxed the lowest that it found, with the ceramic's lower half held and the film's outer layers rigid. There is no dipole correction. Each material's crystal and surface energy, and an insulator's band edges, were calculated once beforehand, and aren't among this design's timed runs.", "check_against_measurements": {"summary": "This method failed its check. On 45 pairs that would react, changes in the work of adhesion were 1.3 J/m² from those of liquid drops, mostly read at second hand, where 0.45 was allowed and predicting none gives 0.94. Under half of the large changes had the right sign. The drops' works were divided by 0.78, for temperature. A real drop lies on the products of its reaction, while this film lies on the unreacted crystal. The angle was not scored, and the height and any barrier are unchecked.", "properties": {}}, "warnings": ["This face's ending names its highest atoms, or an ionic crystal's highest cation, which needn't make up its whole outer plane."], "caution": "Some of these results are doubtful; see the notes after them.", "work_of_adhesion_J_per_m2": 4.2, "work_to_part_J_per_m2": 6.32, "work_to_part_before_sides_relax_J_per_m2": 6.52, "work_to_part_by_PET_MAD_J_per_m2": 5.59, "given_back_as_sides_relax_J_per_m2": {"film": 0.14, "ceramic": 0.06}, "contact_angle_degrees": 0, "metal_surface_energy_J_per_m2": 2.1, "ceramic_surface_energy_mean_of_both_faces_J_per_m2": 2.55, "first_layer_above_highest_ceramic_atom_angstrom": 2.18, "first_layer_to_nearest_ceramic_atom": {"Pt–Al": {"least_angstrom": 6.82, "mean_angstrom": 6.9, "film_atoms": 9, "film_atoms_near_the_least": 9, "near_means_within_angstrom": 0.35}, "Pt–Ti": {"least_angstrom": 2.47, "mean_angstrom": 2.53, "film_atoms": 9, "film_atoms_near_the_least": 9, "near_means_within_angstrom": 0.35}, "Pt–N": {"least_angstrom": 3.39, "mean_angstrom": 3.57, "film_atoms": 9, "film_atoms_near_the_least": 8, "near_means_within_angstrom": 0.35}}, "in_the_top_angstrom_of_a_cell_of_the_bare_face": "1 Ti", "area_angstrom2": 53.5, "film_principal_strains": [-0.0561, -0.0561], "angle_as_laid_between_film_shortest_in_plane_bond_and_face_shortest_repeat_degrees": 19.1, "k_mesh": [4, 4, 1], "crystals": ["Ti₂AlN is indexed in P63/mmc, with a = 2.971 Å, c = 13.601 Å, as DFT relaxed it. It started from the Materials Project's entry mp-4978, which PET-MAD relaxed first."], "structure_relaxed_by_PET_MAD": {"cell_angstrom": [[-5.942, -5.146, 0.0], [1.485, -7.719, 0.0], [0.0, 0.0, 31.919]], "elements": ["Al", "Al", "Al", "Al", "Al", "Al", "Al", "Ti", "Ti", "Ti", "Ti", "Ti", "Ti", "Ti", "N", "N", "N", "N", "N", "N", "N", "Ti", "Ti", "Ti", "Ti", "Ti", "Ti", "Ti", "Al", "Al", "Al", "Al", "Al", "Al", "Al", "Ti", "Ti", "Ti", "Ti", "Ti", "Ti", "Ti", "N", "N", "N", "N", "N", "N", "N", "Ti", "Ti", "Ti", "Ti", "Ti", "Ti", "Ti", "Pt", "Pt", "Pt", "Pt", "Pt", "Pt", "Pt", "Pt", "Pt", "Pt", "Pt", "Pt", "Pt", "Pt", "Pt", "Pt", "Pt", "Pt", "Pt", "Pt", "Pt", "Pt", "Pt", "Pt", "Pt", "Pt", "Pt", "Pt", "Pt", "Pt", "Pt", "Pt", "Pt", "Pt", "Pt", "Pt"], "positions_angstrom": [[-2.971, -8.576, 5.5], [-4.456, -6.004, 5.5], [-1.485, -6.004, 5.5], [-2.971, -3.431, 5.5], [0.0, -3.431, 5.5], [0.0, -8.576, 5.5], [-4.456, -11.149, 5.5], [-1.485, -9.434, 7.725], [-2.971, -6.861, 7.725], [0.0, -6.861, 7.725], [-1.485, -4.288, 7.725], [-4.456, -9.434, 7.725], [0.0, -1.715, 7.725], [-4.456, -4.288, 7.725], [-2.971, -10.292, 8.906], [-4.456, -7.719, 8.906], [-1.485, -7.719, 8.906], [-2.971, -5.146, 8.906], [0.0, -5.146, 8.906], [-1.485, -2.573, 8.906], [0.0, -0.0, 8.906], [-2.971, -8.576, 10.068], [-4.456, -6.003, 10.068], [-1.485, -6.003, 10.068], [-2.971, -3.43, 10.068], [0.0, -3.43, 10.068], [0.0, -8.576, 10.068], [-4.456, -11.149, 10.068], [-1.476, -9.429, 12.301], [-2.972, -6.857, 12.296], [-0.001, -6.869, 12.302], [-1.487, -4.289, 12.296], [-4.456, -9.434, 12.298], [-0.007, -1.708, 12.301], [-4.454, -4.287, 12.297], [-2.962, -8.575, 14.531], [-4.465, -5.993, 14.525], [-1.492, -6.02, 14.525], [-2.957, -3.433, 14.522], [-0.007, -3.43, 14.531], [0.002, -8.578, 14.566], [-4.457, -11.162, 14.534], [-2.968, -10.282, 15.671], [-4.466, -7.722, 15.665], [-1.494, -7.744, 15.746], [-2.975, -5.149, 15.7], [0.003, -5.156, 15.673], [-1.458, -2.572, 15.743], [-0.018, 0.02, 15.754], [-1.487, -9.514, 16.883], [-2.998, -6.866, 16.848], [-0.068, -6.819, 16.893], [-1.482, -4.313, 16.848], [-4.462, -9.434, 16.846], [0.072, -1.686, 16.888], [-4.443, -4.263, 16.852], [-5.449, -12.281, 19.318], [-5.969, -9.697, 19.027], [-5.03, -14.861, 19.285], [-3.502, -10.547, 19.03], [-4.012, -7.98, 19.022], [-3.01, -13.174, 19.057], [-7.474, -13.937, 19.276], [-7.918, -11.378, 19.05], [-7.014, -16.534, 19.038], [-5.984, -13.698, 21.769], [-6.477, -11.113, 21.692], [-5.491, -16.282, 21.683], [-3.987, -11.977, 21.698], [-4.497, -9.408, 21.618], [-3.5, -14.562, 21.682], [-7.972, -15.414, 21.676], [-8.47, -12.83, 21.683], [-7.468, -17.984, 21.582], [-6.473, -15.123, 24.152], [-6.968, -12.55, 24.152], [-7.463, -9.977, 24.152], [-4.492, -13.408, 24.152], [-4.988, -10.835, 24.152], [-5.483, -8.262, 24.152], [-2.512, -11.692, 24.152], [-3.007, -9.12, 24.152], [-3.502, -6.547, 24.152], [-5.483, -12.264, 26.418], [-5.978, -9.691, 26.418], [-4.988, -14.837, 26.418], [-3.502, -10.549, 26.418], [-3.997, -7.976, 26.418], [-3.007, -13.122, 26.418], [-7.463, -13.979, 26.418], [-7.959, -11.406, 26.418], [-6.968, -16.552, 26.418]]}, "structure_relaxed_by_DFT": {"cell_angstrom": [[-5.942, -5.146, 0.0], [1.485, -7.719, 0.0], [0.0, 0.0, 31.919]], "elements": ["Al", "Al", "Al", "Al", "Al", "Al", "Al", "Ti", "Ti", "Ti", "Ti", "Ti", "Ti", "Ti", "N", "N", "N", "N", "N", "N", "N", "Ti", "Ti", "Ti", "Ti", "Ti", "Ti", "Ti", "Al", "Al", "Al", "Al", "Al", "Al", "Al", "Ti", "Ti", "Ti", "Ti", "Ti", "Ti", "Ti", "N", "N", "N", "N", "N", "N", "N", "Ti", "Ti", "Ti", "Ti", "Ti", "Ti", "Ti", "Pt", "Pt", "Pt", "Pt", "Pt", "Pt", "Pt", "Pt", "Pt", "Pt", "Pt", "Pt", "Pt", "Pt", "Pt", "Pt", "Pt", "Pt", "Pt", "Pt", "Pt", "Pt", "Pt", "Pt", "Pt", "Pt", "Pt", "Pt", "Pt", "Pt", "Pt", "Pt", "Pt", "Pt", "Pt", "Pt"], "positions_angstrom": [[-2.971, -8.576, 5.5], [-4.456, -6.004, 5.5], [-1.485, -6.004, 5.5], [-2.971, -3.431, 5.5], [0.0, -3.431, 5.5], [0.0, -8.576, 5.5], [-4.456, -11.149, 5.5], [-1.485, -9.434, 7.725], [-2.971, -6.861, 7.725], [0.0, -6.861, 7.725], [-1.485, -4.288, 7.725], [-4.456, -9.434, 7.725], [0.0, -1.715, 7.725], [-4.456, -4.288, 7.725], [-2.971, -10.292, 8.906], [-4.456, -7.719, 8.906], [-1.485, -7.719, 8.906], [-2.971, -5.146, 8.906], [0.0, -5.146, 8.906], [-1.485, -2.573, 8.906], [0.0, -0.0, 8.906], [-2.971, -8.576, 10.068], [-4.456, -6.003, 10.068], [-1.485, -6.003, 10.068], [-2.971, -3.43, 10.068], [0.0, -3.43, 10.068], [0.0, -8.576, 10.068], [-4.456, -11.149, 10.068], [-1.471, -9.426, 12.3], [-2.975, -6.861, 12.294], [0.001, -6.874, 12.301], [-1.482, -4.294, 12.294], [-4.454, -9.434, 12.296], [-0.01, -1.708, 12.3], [-4.454, -4.283, 12.294], [-2.955, -8.576, 14.533], [-4.464, -5.992, 14.526], [-1.487, -6.019, 14.528], [-2.955, -3.428, 14.523], [-0.004, -3.423, 14.53], [0.004, -8.574, 14.572], [-4.46, -11.16, 14.534], [-2.963, -10.28, 15.663], [-4.463, -7.72, 15.657], [-1.487, -7.735, 15.741], [-2.971, -5.149, 15.689], [0.007, -5.155, 15.664], [-1.462, -2.57, 15.732], [-0.012, 0.015, 15.744], [-1.484, -9.503, 16.903], [-2.995, -6.867, 16.843], [-0.056, -6.815, 16.924], [-1.476, -4.309, 16.836], [-4.459, -9.432, 16.837], [0.071, -1.691, 16.904], [-4.442, -4.261, 16.838], [-5.452, -12.294, 19.322], [-5.972, -9.708, 18.999], [-5.038, -14.872, 19.264], [-3.51, -10.558, 18.996], [-4.017, -7.994, 19.004], [-3.014, -13.189, 19.013], [-7.481, -13.945, 19.269], [-7.918, -11.39, 19.026], [-7.019, -16.541, 19.005], [-5.986, -13.704, 21.746], [-6.479, -11.117, 21.669], [-5.495, -16.29, 21.668], [-3.983, -11.984, 21.687], [-4.499, -9.414, 21.585], [-3.502, -14.565, 21.652], [-7.973, -15.421, 21.645], [-8.472, -12.831, 21.677], [-7.469, -17.99, 21.522], [-6.472, -15.113, 24.102], [-6.967, -12.54, 24.102], [-7.462, -9.967, 24.102], [-4.492, -13.398, 24.102], [-4.987, -10.825, 24.102], [-5.482, -8.252, 24.102], [-2.511, -11.682, 24.102], [-3.006, -9.11, 24.102], [-3.501, -6.537, 24.102], [-5.482, -12.254, 26.368], [-5.977, -9.681, 26.368], [-4.987, -14.827, 26.368], [-3.501, -10.539, 26.368], [-3.996, -7.966, 26.368], [-3.006, -13.112, 26.368], [-7.462, -13.969, 26.368], [-7.958, -11.396, 26.368], [-6.967, -16.542, 26.368]]}, "work_of_adhesion_is_capped": "The calculated work to part is larger than the metal's own work of cohesion, so the work of adhesion is the latter. The work to part is the interface's, and a margin of under about 0.1 J/m² doesn't settle which would break first.", "notes_on_the_results": {"known_limit": "The work to part is the strained film's, while the metal's surface energy is the unstrained one. The contact angle, the cap on the work of adhesion and any interface energy therefore mix the two, and may be biased where the strain changes the film's area by over 5%, as it does in this cell. The size of that bias wasn't calculated. ", "warnings": ["By PET-MAD's energies of known phases, these two would react, by 0.58 eV an atom. This is their contact before any new phase has grown."]}, "run_times": ["search of a film's placings with PET-MAD (92 atoms): 45 s on 16 vCPUs (AMD EPYC).", "r²SCAN+rVV10 relaxation of a slab, 5 runs (36 to 92 atoms): 30 to 231 s each on 16 vCPUs (AMD EPYC)."]}